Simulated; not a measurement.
{"formula": "BaLaAuTe2Se", "space_group": "Cmcm", "property": "refractive index and optical absorption", "method": {"name": "r²SCAN+rVV10 by independent particles, moved to HSE06's gap, without excitons, local fields, phonons or spin–orbit coupling", "program": "dft", "known_error": "In our tests on 54 crystals with direct gaps over 1.2 eV, it missed the refractive index measured below the gap by 3% on average, while Abbe numbers were about a quarter too high, and absorption near the edge was often only half the measured."}, "notes": ["If p, d or f levels of Au and Te form a band edge, spin–orbit coupling mixes them, which can brighten a weak or forbidden transition, though not one that parity forbids, and can shrink the spread between polarisations. r²SCAN+rVV10 misplaces the f levels of La, so the transitions from or to them are unreliable.", "The onsets share the error of HSE06's gap. In our tests on 150 semiconductors to which it gave 1 to 4 eV, HSE06 missed the measured gap by 0.3 eV on average, and was up to about 1 eV too narrow in ionic ones.", "The remaining notes are on the crystal's structure and ground state.", "Without spin–orbit coupling, a narrow gap in r²SCAN+rVV10 of a compound of Sb, Te, Hg or Tl can be too wide as well as too narrow.", "With spin–orbit coupling a gap in r²SCAN+rVV10 is usually too narrow, so it needn't be nearer the real one than the gap without."], "caution": "Some of these results are doubtful; see the notes after them.", "structure": {"cell": {"a": 4.509, "b": 14.891, "c": 11.219}, "sites": [["Ba", "4c", 0, 0.2661, 0.25], ["La", "4a", 0, 0, 0], ["Au", "4c", 0, 0.5305, 0.25], ["Te", "8f", 0, 0.3518, 0.5605], ["Se", "4c", 0, 0.9263, 0.25]], "relaxed_in": "r²SCAN+rVV10", "starting_structure": "a calculated one from the Open Quantum Materials Database"}, "values": {"refractive_index_at_long_wavelengths": 2.88, "electronic_permittivity": 8.31, "refractive_index_at_589_nm": 3.39, "refractive_index_at_589_nm_by_polarisation": {"along a": 3.41, "along b": 3.45, "along c": 3.29}, "birefringence_at_long_wavelengths": 0.021, "birefringence_at_589_nm": 0.157, "abbe_number": null, "onset_of_direct_absorption_at_1_per_μm_eV": 1.97, "onset_above_band_gap_eV": 0.49, "onset_of_direct_absorption_at_10_per_μm_eV": 2.53, "direct_absorption_at_589_nm_per_μm": 2.0, "efficiency_of_an_ideal_solar_cell_0.5_μm_thick_by_direct_absorption_percent": 17.1}, "ground_state": {"method": "r²SCAN+rVV10", "program": "dft", "energy_above_hull_meV_per_atom": 19, "magnetic_order": "none"}, "notes_on_the_results": {"notes": ["Every transition is moved up by 0.36 eV, which makes the least direct gap 1.73 eV, as in HSE06. The band gap in HSE06 is 1.48 eV, and without phonons nothing is absorbed between the two.", "The transition across r²SCAN+rVV10's least direct gap, at Γ, is weak: its Kane energy 2|p|²/m is 0.38 eV, as a mean over polarisations (1.1 along a, 0.00 along b and 0.00 along c). The first transition at that point whose mean Kane energy is 1 eV or more lies 0.22 eV higher.", "Some polarisation reaches 1 per μm at 1.94 eV, and at 2.23 eV all of them do, a spread of 0.29 eV. By axis, it is first reached at 2.17 eV along a, 1.94 eV along b and 2.05 eV along c.", "Up to 9 eV, the mean ε₂, smoothed, has a peak of 12 at 3.9 eV.", "Light of 589 nm lies above the direct gap, so the index there is the real part of a complex one, which we haven't tested and which can change fast with the wavelength. The mean index rises by 0.4034 from 656 to 486 nm, for an Abbe number of 5.9, which doesn't count, since the crystal absorbs at or near those wavelengths.", "Sunlight (AM1.5G) offers 29.8 mA/cm² above the band gap of 1.48 eV, of which a film 500 nm thick on a mirror, with no reflection at its front, absorbs 16.0 by direct transitions. With only the radiative loss of a perfect absorber with that gap, a film's efficiency would be 17.1%.", "Spin–orbit coupling, which is left out, narrows the least direct gap by 0.16 eV, and may move the onsets by as much. The absorption at 589 nm could then be much stronger."]}, "run_times": {"this_property": ["HSE06 single point with band energies (12 atoms, 48 k-points, bands at 2 k-points): 51 s on 16 vCPUs (AMD EPYC).", "r²SCAN+rVV10 single point with independent-particle optics, 2 runs (12 atoms, 48 k-points): 46 s (1 k-point for the optics, 54 empty bands) and 12 min (100 empty bands) on 4 vCPUs (AMD EPYC).", "Together these used 65 vCPU-minutes."]}}